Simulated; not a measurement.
{"formula": "PuSb", "space_group": "Fm-3m", "property": "orbital make-up of the electronic states", "method": {"name": "r²SCAN+rVV10, with Löwdin's projections of the states", "program": "our DFT code", "known_error": "In our tests on 61 crystals, our DFT code and VASP agreed within 0.05 eV on a centre and 1 point on a share nine times in ten, but another choice of orbitals often changes a share by 10 to 60% of itself, and typically moves a centre by 0.1 eV, or by 0.3 for an early metal's d and 0.7 for a metal's p."}, "notes": ["Our DFT code projects the states on free atoms' orbitals, made orthogonal by Löwdin's method, and our own script averages over energy, so counts and shares are approximate.", "A shell's centre is the mean energy of the middle 80% of its filled states, over all its element's atoms, and its marks are the means around their 10% and 90% points. Its count includes its share of the bonds, so a formally empty shell has one too.", "Energies are from the Fermi level, and states are counted down to −12 eV, or −17 for Pu 6d, Sb 5s and Sb 5p. A shell may have gaps between its marks, so its centre is a mean and needn't be a level. Weight in a distant band can pull a mark far out, and the centre too.", "In reality the 5f states of Pu are much changed by spin–orbit coupling and by correlation, which are left out, so their figures are only a rough guide.", "Densities of states are of both spins, and are converged to about 5%, except beside narrow peaks and in dips. Those at the Fermi level are averaged over about 0.1 eV, so beside a steep edge they take in its tail.", "The rest of the states lies in shells that aren't named, such as most elements' outer s, or in no orbital, as between the atoms. Most metals' empty p shells aren't projected on, so their neighbours' counts and shares take in part of that weight.", "The d shell of Pu is wide enough to take in part of the neighbours' states, so its weight in the filled states and at the Fermi level can be too high.", "These states are calculated without spin–orbit coupling, which would split Sb 5p.", "The remaining notes are on the crystal's structure and ground state.", "A partly filled 5f shell has several states in r²SCAN, and a calculation can end in one that is up to 0.1 eV per atom above the lowest, with another gap and another ranking of the magnetic orders. In our tests, r²SCAN's volumes for metals with moments on plutonium ran from 6% too small to 10% too large.", "The ground state's moments on plutonium are the spins alone, without the orbital moments that spin–orbit coupling brings. The real moments on plutonium, and their order, may be quite different, and in many such metals they vanish.", "DFT can miss strong correlation in the 5f bands of plutonium, so the real states at the Fermi level may be quite different.", "r²SCAN+rVV10 can give a metal moments that are too large, or that the real one lacks, and can choose the wrong order."], "caution": "The crystal's structure or ground state is in some doubt; see the notes after the results.", "values": {"filled_shells": {"Pu 6d": {"electrons_per_atom": 2.2, "centre_eV": null, "lower_mark_eV": null, "upper_mark_eV": -0.9}, "Pu 5f": {"electrons_per_atom": 5.3, "centre_eV": -1.22, "lower_mark_eV": -2.0, "upper_mark_eV": -0.6}, "Sb 5s": {"electrons_per_atom": 1.4, "centre_eV": -8.87, "lower_mark_eV": -9.4, "upper_mark_eV": -7.9}, "Sb 5p": {"electrons_per_atom": 3.5, "centre_eV": -2.06, "lower_mark_eV": -3.4, "upper_mark_eV": -1.0}}, "states_at_the_fermi_level_per_eV_per_atom": 0.28, "mean_states_per_eV_per_atom_in_ranges_from_the_fermi_level": {"−1.5 to 0 eV": 1.55, "−0.3 to 0 eV": 0.15, "0 to 0.3 eV": 2.34, "0 to 1.5 eV": 0.93}, "shares_at_the_fermi_level_percent": {"Pu 5f": 69, "Pu 6d": 22, "Sb 5p": 8, "the rest": 1}, "states_at_the_fermi_level_per_eV_per_atom_of_its_element": {"Pu 6d": 0.12, "Pu 5f": 0.39, "Sb 5s": 0.001, "Sb 5p": 0.043}}, "structure": {"cell": {"a": 6.324}, "sites": [["Pu", "4a", 0, 0, 0], ["Sb", "4b", 0.5, 0.5, 0.5]], "relaxed_in": "r²SCAN+rVV10", "starting_structure": "a measured one from the Crystallography Open Database"}, "ground_state": {"method": "r²SCAN+rVV10", "program": "our DFT code", "energy_above_hull_meV_per_atom": 0, "magnetic_order": "antiferromagnetic"}, "notes_on_the_results": {"notes": ["Part of Pu 6d lies far down, among the s bands, which pull its lower mark down to −8.9 eV, and can pull its centre too, which comes out at −2.88 eV, so neither is given as a value.", "Within 1.5 eV of the Fermi level the density of states, per eV and atom and averaged over about 0.1 eV, is highest (3.21) at +0.20 eV. It stays above half of that from +0.08 to +0.38 eV. Within 1.5 eV of the Fermi level it is lowest (0.13) at −0.15 eV.", "The remaining notes are on the crystal's structure and ground state.", "In its magnetic order, a distortion strains the crystal by up to 0.2%, which is averaged out in the structure that is given.", "Spin–orbit coupling takes the ground state's density of states at the Fermi level from 0.28 to 2.41 per eV per atom. So large a change may come from a sharp peak, and is then unreliable."]}, "run_times": {"this_property": ["Our DFT code, r²SCAN+rVV10 single point with density of states (8 atoms, 7×7×7 k-mesh, 12×12×12 k-mesh for the density of states, spin-polarised): 38 s on 16 vCPUs (AMD EPYC)."]}}